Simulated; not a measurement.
{"title": "Ordered monolayers of R–COOH (R = octyl) on bare monoclinic WO₃(001)", "method": "Plane-wave PAW DFT in VASP 6.6.1, at 0 K with no vibrations. rev-vdW-DF2 relaxed the structures, and r²SCAN+rVV10, optB88-vdW and BEEF-vdW are single points on those. The three vdW-DFs use VASP's recommended PAW datasets at 500 eV, and r²SCAN+rVV10 harder ones at 600 eV. The single points have real-space projectors, a dipole correction and on a metal a finer mesh of k-points than the relaxations. Smearing is Gaussian, of 0.15 eV on a metal and otherwise 0.03, and energies are extrapolated to none. At each density, rigid molecules with extended chains were packed from random starts, the learned potential PET-MAD-S with D3 relaxed and varied the best of those, and DFT relaxed the lowest few. The free molecule is the lowest of up to four conformers, with its chain extended. A second search on the potential began from the lowest arrangements of the heads and their protons that it had found with ethyl tails.", "known_errors": "This kind of calculation missed our marks against measured monolayers, each of which was compared at its measured density, or else at the one with the lowest energy per molecule. For 33 layers the change of work function was off by 0.5 to 0.6 eV (69 to 87%, by the functional), mostly too negative, which is about as poor as guessing one value. Only 8 of those were measured from a clean face, and there rev-vdW-DF2 was off by 0.4 eV (56%). The tilts of 22 were off by 23° (109%), mostly too large. The thicknesses of 13 were off by 18%, and the densities of 18 by 19%, both mostly too small. The energies are unchecked. A second, harder search of 55 random layers found a packing over 0.1 eV lower for 3 of them, by up to 0.3 eV (16%). It moved their changes of work function, which depend strongly on the packing, by about 0.14 eV (12%) on average, and by up to 1.6 eV. Finer k-points moved 16 layers' energies by at most 0.02 eV (0.3% on average). The layer is a perfect crystal with at most three molecules in its cell, on a flat face. So small a cell can space the heads unevenly, which overstates a layer's crowding. A real layer has disordered chains, domains and pinholes, and may rebuild the face, as thiolates do on Cu, Ag and Au by binding adatoms. The search started from the stated form of the head, with acidic protons free to move, so another form may be lower. No barrier to forming the layer, or to its falling apart, was calculated. The energies leave out the entropy that a gas loses on binding, and any solvent, so they don't by themselves say which density forms. ", "face": {"name": "bare monoclinic WO₃(001)", "made": "The slab was cut from the bulk crystal, with 4 layers of octahedra, of which the lowest 2 are held. Half of the outer W keep their upright O. Its back is bare and relaxed. It keeps the lattice constants of r²SCAN+rVV10, and was relaxed again in each layer's own cell.", "caveat": "The crystal's relaxed lattice is up to 2.5% from the measured one (Acta Cryst. B 25, 1420), and the slab's W planes lie 3 to 4% further apart than in that relaxed crystal."}, "molecule": {"formula": "C₉H₁₈O₂", "smiles": "OC(=O)CCCCCCCC", "R": "octyl"}, "equation": "R–COOH → RCOO* + H*", "notation": "* marks what is on the face, and a negative energy is downhill from the clean face and the gas. The H* is on one of the face's anions. A tilt is from the face's normal, and the thickness runs from the clean face's highest atom to each molecule's highest, both other than H, and is averaged over the cell's molecules. The change of work function is that of the vacuum level over the face, against that under the slab. It leaves out band bending.", "layers": [{"molecules_per_nm²": 3.69, "area_per_molecule_Å²": 27.1, "molecules_in_the_cell": 2, "k_points": "2×2", "energy_of_the_equation_per_molecule_eV": {"rev-vdW-DF2": -1.87, "r²SCAN+rVV10": -1.97, "optB88-vdW": -2.26, "BEEF-vdW": -1.37}, "energy_per_area_in_rev-vdW-DF2_eV_per_nm²": -6.9, "change_of_work_function_eV": {"rev-vdW-DF2": -1.89, "r²SCAN+rVV10": -1.93, "optB88-vdW": -1.9, "BEEF-vdW": -1.88}, "tilt_of_each_tail_degrees": [48, 48], "thickness_Å": 7.7, "gauche_bonds_within_the_cell's_tails": 0, "each_molecule's_bonds_to_the_face_Å": ["O–W 2.25", "O–W 2.22"], "packings_relaxed_with_the_potential": 454, "DFT's_other_packings_above_it_eV_per_molecule": [0.12, 0.26], "doubts": ["Some of these results are doubtful; see the notes after them."], "notes_on_the_results": {"doubts": ["Protons moved as it relaxed. In each cell the molecules have given none to the face, where by the equation they give 2. The values are of the relaxed structure."]}}, {"molecules_per_nm²": 1.84, "area_per_molecule_Å²": 54.2, "molecules_in_the_cell": 1, "k_points": "2×2", "energy_of_the_equation_per_molecule_eV": {"rev-vdW-DF2": -1.79, "r²SCAN+rVV10": -1.88, "optB88-vdW": -2.13, "BEEF-vdW": -1.37}, "energy_per_area_in_rev-vdW-DF2_eV_per_nm²": -3.3, "change_of_work_function_eV": {"rev-vdW-DF2": -1.28, "r²SCAN+rVV10": -1.31, "optB88-vdW": -1.29, "BEEF-vdW": -1.28}, "tilt_of_each_tail_degrees": [72], "thickness_Å": 4.3, "gauche_bonds_within_the_cell's_tails": 0, "each_molecule's_bonds_to_the_face_Å": ["O–W 2.20"], "packings_relaxed_with_the_potential": 240, "DFT's_other_packings_above_it_eV_per_molecule": [0.11, 0.12], "doubts": ["Some of these results are doubtful; see the notes after them."], "notes_on_the_results": {"doubts": ["Protons moved as it relaxed. In each cell the molecules have given none to the face, where by the equation they give 1. The values are of the relaxed structure."]}}], "between_the_densities": {"molecules_per_nm²_with_the_lowest_energy_per_molecule": {"rev-vdW-DF2": 3.69, "r²SCAN+rVV10": 3.69, "optB88-vdW": 3.69, "BEEF-vdW": 1.84}, "one_density_is_within_0.05_eV_of_the_lowest_in_every_method": true, "energy_of_each_added_molecule_eV": {"from 1.84 to 3.69 per nm²": {"rev-vdW-DF2": -2.0, "r²SCAN+rVV10": -2.1, "optB88-vdW": -2.4, "BEEF-vdW": -1.4}}, "note": "An added molecule's energy is a small difference between two layers, which magnifies their errors several times."}, "structure_of_one_layer": {"molecules_per_nm²": 3.69, "cell_Å": [[5.187, 5.208, 0.0], [-5.229, 5.208, 0.0], [0.0, 0.0, 48.0]], "atoms_Å": ["O -0.80 6.32 1.00 held", "O -1.10 1.44 1.01 held", "O 2.88 4.85 2.70 held", "O -2.56 7.49 2.78 held", "O -4.86 5.13 2.78 held", "W 4.05 6.33 2.66 held", "W -1.08 6.26 2.66 held", "O -2.29 4.81 2.75 held", "O 0.05 7.77 3.19 held", "W -3.74 3.76 3.41 held", "W 1.56 3.66 3.41 held", "O 0.37 5.11 3.17 held", "O 2.63 7.51 3.17 held", "O 0.11 2.53 3.24 held", "O 4.07 5.95 4.96 held", "O -1.42 6.23 4.98 held", "O 1.92 3.69 5.10 held", "O -3.69 4.07 5.10 held", "O 0.40 7.39 6.67 held", "O -2.21 2.54 6.73 held", "O 0.05 4.71 6.72 held", "W -1.01 6.20 6.66 held", "W -1.07 1.10 6.66 held", "O 0.46 2.13 6.73 held", "O 2.63 5.15 7.22 held", "W 1.60 3.62 7.29 held", "W -3.71 3.69 7.29 held", "O -0.02 9.96 7.22 held", "O -2.19 7.70 7.23 held", "O -2.53 5.11 7.28 held", "O -0.68 6.24 8.86 held", "O -0.98 1.37 8.87 held", "O 1.51 8.45 9.00", "O 1.20 3.57 9.01", "O 3.13 4.65 10.55", "O -2.56 7.25 10.65", "O -4.63 5.12 10.64", "W 4.23 6.15 10.59", "W -1.02 6.17 10.59", "O -2.03 4.60 10.63", "O 0.02 7.74 11.12", "W 1.60 8.75 11.17", "W 1.59 3.59 11.16", "O 0.56 5.15 11.10", "O 2.67 7.22 11.12", "O 0.09 2.49 11.20", "O 4.23 5.77 12.76", "O -1.29 6.06 12.78", "O 2.00 3.59 12.88", "O -3.53 3.90 12.90", "O 0.61 7.19 14.45", "O -1.96 2.45 14.55", "O 0.14 4.54 14.62", "W -0.91 6.09 14.50", "W 4.30 6.13 14.49", "O 0.69 1.94 14.54", "O 2.73 5.08 15.02", "W 1.73 3.51 15.06", "W 1.66 8.72 15.07", "O 0.10 9.77 15.04", "O -1.95 7.64 14.96", "O -2.44 5.03 15.10", "O 1.68 8.29 16.78", "O 1.46 3.39 16.80", "O -4.45 6.59 18.27", "C -5.45 5.97 17.69", "O -6.04 6.49 16.71", "C -5.86 4.68 18.32", "C -6.76 4.94 19.55", "C -7.28 3.62 20.13", "C -8.25 3.83 21.30", "C -8.87 2.52 21.79", "C -9.84 2.70 22.96", "C -10.49 1.39 23.42", "C -11.45 1.58 24.59", "H -6.41 4.09 17.57", "H -4.96 4.14 18.63", "H -6.19 5.50 20.31", "H -7.62 5.57 19.25", "H -6.43 3.00 20.46", "H -7.79 3.05 19.33", "H -9.06 4.52 20.98", "H -7.73 4.33 22.13", "H -9.40 2.03 20.95", "H -8.07 1.82 22.09", "H -9.32 3.17 23.81", "H -10.64 3.42 22.67", "H -11.02 0.93 22.56", "H -9.69 0.68 23.70", "H -12.26 2.28 24.33", "H -10.93 1.98 25.47", "H -11.92 0.62 24.88", "O 0.80 6.48 18.42", "C -0.13 5.80 17.79", "O -0.55 6.18 16.69", "C -0.66 4.60 18.51", "C -1.66 4.93 19.63", "C -2.19 3.64 20.25", "C -3.20 3.84 21.38", "C -3.77 2.51 21.87", "C -4.75 2.64 23.04", "C -5.31 1.29 23.48", "C -6.30 1.39 24.65", "H -1.14 3.94 17.77", "H 0.20 4.07 18.96", "H -1.17 5.56 20.40", "H -2.50 5.52 19.22", "H -1.34 3.04 20.62", "H -2.65 3.03 19.45", "H -4.03 4.49 21.03", "H -2.72 4.38 22.22", "H -4.26 1.99 21.03", "H -2.93 1.85 22.18", "H -4.25 3.13 23.89", "H -5.59 3.31 22.74", "H -5.81 0.80 22.62", "H -4.48 0.62 23.77", "H -7.16 2.04 24.38", "H -5.82 1.83 25.54", "H -6.70 0.41 24.93", "H 1.03 2.23 17.72", "H 1.14 7.23 17.79"]}, "run_times": ["rev-vdW-DF2 relaxation of a molecule in VASP, with the learned potential PET-MAD-S choosing the steps, 2 runs (29 atoms): 282 to 550 s each on 32 vCPUs (AMD EPYC, Intel Xeon).", "single points of a molecule in VASP, in rev-vdW-DF2, optB88-vdW, BEEF-vdW (29 atoms): 417 s on 32 vCPUs (AMD EPYC).", "single points of a molecule in VASP, in r²SCAN+rVV10 (29 atoms): 352 s on 32 vCPUs (AMD EPYC).", "search over packings with the learned potential PET-MAD-S and D3, 6 runs (86 to 122 atoms): 781 to 2,586 s each on 32 vCPUs (AMD EPYC, Intel Xeon).", "rev-vdW-DF2 relaxation in VASP, with the learned potential PET-MAD-S choosing the steps, 9 runs (64 to 122 atoms): 952 to 7,636 s each on 32 vCPUs (AMD EPYC, Intel Xeon).", "single points in VASP, in rev-vdW-DF2, optB88-vdW, BEEF-vdW, 3 runs (64 to 122 atoms): 596 to 768 s each on 32 vCPUs (AMD EPYC).", "single points in VASP, in r²SCAN+rVV10, 3 runs (64 to 122 atoms): 642 to 1,283 s each on 32 vCPUs (AMD EPYC, Intel Xeon).", "single points in VASP, in rev-vdW-DF2, with spin, 2 runs (93 to 122 atoms): 584 to 642 s each on 32 vCPUs (AMD EPYC).", "search over packings with the learned potential PET-MAD-S and D3, 6 runs (75 to 93 atoms): 401 to 897 s each on 16 vCPUs (AMD EPYC, Intel Xeon)."]}